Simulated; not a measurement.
{"formula": "KNaEuNbO5", "space_group": "P4/nmm", "property": "band gap", "method": {"name": "HSE06, without phonons or spin–orbit coupling", "program": "dft", "known_error": "We have no test on trivalent europium, whose empty 4f level may set the gap, and in our tests on three chalcogenides of divalent europium, whose gaps start from 4f levels, HSE06 was 1 to 1.5 eV narrower than the measured gap."}, "notes": ["HSE06 with spin–orbit coupling isn't set up here for magnets.", "Spin–orbit coupling, which is left out, splits a partly filled f shell, and may change this gap markedly.", "The remaining notes are on the crystal's structure and ground state.", "r²SCAN puts Eu's filled 4f levels too high, which narrows the gap of a compound of divalent Eu or closes it, and its volume can be 5% too small. It also binds trivalent Eu too weakly, by about 0.6 eV for each Eu atom beyond its usual error, in our test against measurement.", "r²SCAN can choose the wrong magnetic order, or give one to a crystal that really has none."], "caution": "The crystal's structure or ground state is in some doubt; see the notes after the results.", "values": {"band_gap_eV": 3.53, "gap_type": "indirect", "valence_top_at": "R", "conduction_bottom_at": "A", "least_direct_gap_eV": 3.6, "least_direct_gap_at": "R", "band_gap_with_spin_orbit_eV": null}, "structure": {"origin_choice": 2, "cell": {"a": 5.676, "c": 8.217}, "sites": [["K", "2a", 0.75, 0.25, 0], ["Na", "2c", 0.25, 0.25, 0.2422], ["Eu", "2b", 0.75, 0.25, 0.5], ["Nb", "2c", 0.25, 0.25, 0.741], ["O", "2c", 0.25, 0.25, 0.9652], ["O", "8j", 0.0184, 0.0184, 0.6691]], "relaxed_in": "r²SCAN", "starting_structure": "a calculated one from the Materials Project"}, "ground_state": {"method": "r²SCAN", "program": "dft", "energy_above_hull_meV_per_atom": 0, "band_gap_eV": 0.83, "magnetic_order": "antiferromagnetic"}, "notes_on_the_results": {"notes": ["The remaining notes are on the crystal's structure and ground state.", "Its Eu has a moment of about 6 μB, which marks it as trivalent, or nearly so. The real trivalent ion has no moment in its ground state, since its orbital moment, which is left out here, cancels its spin. r²SCAN also puts its one empty majority-spin 4f level at or just above the Fermi level, which closes any real gap or makes it far too narrow."]}, "run_times": {"this_property": ["HSE06 single point with band energies (18 atoms, 32 k-points, bands at 1 k-point, spin-polarised): 75 s on 16 vCPUs (AMD EPYC)."]}}